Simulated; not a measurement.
{"formula": "CaLa5Mg4", "space_group": "P4/mmm", "property": "magnetic moments under pressure", "method": {"name": "r²SCAN, from cells of slightly less and more volume with the shape and atoms relaxed, at 0 K", "program": "dft", "known_error": "In our tests of r²SCAN on three strongly magnetic metals, the net moment's fall with pressure was within 12% of the measured one in two of them, but three times too small in YFe₂, and in 29 crystals whose d ln m/d ln V was 1 or more, another meta-GGA found no magnetic order in half, and typically differed by a factor of two in the rest."}, "caution": "The crystal's structure or ground state is in some doubt; see the notes after the results.", "structure": {"cell": {"a": 3.991, "c": 20.997}, "sites": [["Ca", "1a", 0, 0, 0], ["La", "1d", 0.5, 0.5, 0.5], ["La", "2h", 0.5, 0.5, 0.1248], ["La", "2h", 0.5, 0.5, 0.3104], ["Mg", "2g", 0, 0, 0.2163], ["Mg", "2g", 0, 0, 0.4051]], "relaxed_in": "r²SCAN", "starting_structure": "a calculated one from the Alexandria database"}, "values": {"log_moment_slope_with_log_volume": 1.05, "hydrostatic_bulk_modulus_GPa": 29.6}, "ground_state": {"method": "r²SCAN", "program": "dft", "energy_above_hull_meV_per_atom": 16, "magnetic_order": "antiferromagnetic"}, "notes_on_the_results": {"notes": ["With 2% less and more volume (steps of 0.02 in ln V), and the shape and atoms relaxed, in the same magnetic order, the pressure changes by +0.61 and −0.57 GPa, which is a bulk modulus of 29.6 GPa. Each 1% of volume changes a by 0.27% and c by 0.45%.", "The integral of the spin density's size, which is 0.23 μB per atom, changes by −2.18% when squeezed and by +2.00% when stretched, so d ln m/d ln V is 1.05.", "The remaining notes are on the crystal's structure and ground state.", "Only some starts reach its moments, and DFT often gives such a metal moments that the real one lacks, so this one's may not be real."]}, "run_times": {"this_property": ["r²SCAN relaxation in a fixed cell, 5 runs (20 atoms, 162 k-points, spin-polarised): from 81 s (1 step) to 2.5 min (3 steps) on 16 vCPUs (AMD EPYC), summing to 11 min."]}}